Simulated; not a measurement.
{"formula": "YSc(AsO4)2", "space_group": "I-4m2", "property": "orbital make-up of the electronic states", "method": {"name": "r²SCAN, with Löwdin's projections of the states", "program": "our DFT code", "known_error": "In our tests on 61 crystals, our DFT code and VASP agreed within 0.05 eV on a centre and 1 point on a share nine times in ten, but another choice of orbitals often changes a share by 10 to 60% of itself, and typically moves a centre by 0.1 eV, or by 0.3 for an early metal's d and 0.7 for a metal's p."}, "notes": ["Our DFT code projects the states on free atoms' orbitals, made orthogonal by Löwdin's method, and our own script averages over energy, so counts and shares are approximate.", "A shell's centre is the mean energy of the middle 80% of its filled states, over all its element's atoms, and its marks are the means around their 10% and 90% points. Its count includes its share of the bonds, so a formally empty shell has one too.", "What a shell has below the lowest energy that is counted, as in the 2s bands of N, O and F, is left out, so its count can be short.", "Energies are from the valence-band top, and states are counted down to −12 eV, or −17 for As 4s. A shell may have gaps between its marks, so its centre is a mean and needn't be a level. Weight in a distant band can pull a mark far out, and the centre too.", "The shares of the highest filled and the lowest empty state are means over any states that are degenerate with them. Those within 0.3 eV can differ, since a flatter band nearby can outweigh that state.", "The rest of the states lies in shells that aren't named, such as most elements' outer s, or in no orbital, as between the atoms. Most metals' empty p shells aren't projected on, so their neighbours' counts and shares take in part of that weight.", "The d shells of Y and Sc are wide enough to take in part of the neighbours' states, so their weight in the filled states can be too high.", "The remaining notes are on the crystal's structure and ground state.", "The gap in r²SCAN is typically 20 to 30% too narrow, by our tests."], "values": {"filled_shells": {"Y 4d": {"electrons_per_atom": 1.1, "centre_eV": -2.77, "lower_mark_eV": -5.7, "upper_mark_eV": -0.9}, "Sc 3d": {"electrons_per_atom": 1.1, "centre_eV": -2.61, "lower_mark_eV": -5.4, "upper_mark_eV": -0.9}, "As 4s": {"electrons_per_atom": 0.5, "centre_eV": -7.98, "lower_mark_eV": -8.4, "upper_mark_eV": -7.1}, "As 4p": {"electrons_per_atom": 1.2, "centre_eV": -4.46, "lower_mark_eV": -5.1, "upper_mark_eV": -2.9}, "O 2p": {"electrons_per_atom": 4.9, "centre_eV": -2.08, "lower_mark_eV": -5.3, "upper_mark_eV": -0.4}}, "shares_within_0.3_eV_of_the_valence_band_top_percent": {"O 2p": 98, "Sc 3d": 1, "the rest": 1}, "shares_within_0.3_eV_of_the_conduction_band_bottom_percent": {"Sc 3d": 39, "As 4s": 23, "O 2p": 15, "Y 4d": 1, "the rest": 21}, "shares_of_the_highest_filled_state_percent": {"O 2p": 99, "the rest": 1}, "shares_of_the_lowest_empty_state_percent": {"As 4s": 26, "Sc 3d": 21, "O 2p": 17, "Y 4d": 1, "the rest": 35}}, "structure": {"cell": {"a": 6.917, "c": 6.192}, "sites": [["Y", "2a", 0, 0, 0], ["Sc", "2c", 0, 0.5, 0.25], ["As", "2b", 0, 0, 0.5], ["As", "2d", 0, 0.5, 0.75], ["O", "8i", 0.1878, 0, 0.6749], ["O", "8i", 0.3205, 0, 0.0669]], "relaxed_in": "r²SCAN", "starting_structure": "a calculated one from the Alexandria database"}, "ground_state": {"method": "r²SCAN", "program": "our DFT code", "energy_above_hull_meV_per_atom": 19, "magnetic_order": "none"}, "run_times": {"this_property": ["Our DFT code, r²SCAN single point with density of states (12 atoms, 6×6×6 k-mesh, 12×12×12 k-mesh for the density of states): 16 s on 16 vCPUs (AMD EPYC)."]}}